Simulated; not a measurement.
{"formula": "CoV5O12", "space_group": "P1", "property": "Bader charges", "method": {"name": "r²SCAN+U (U = 2.3 eV on Co and 1 eV on V), with Bader's analysis of the density", "program": "our DFT code", "known_error": "In our tests on over 100 crystals, our DFT code's and VASP's mean charges of an element differed by 0.01 e in the median, and by about 0.3 e at most, in perchlorates, where our DFT code's match a calculation with all the electrons."}, "notes": ["Sites are numbered by element in the order of the structure's list, and are given only where an element's atoms differ by 0.05 e or more.", "A Bader charge is not an oxidation state: in a salt it's usually smaller, and in an alloy it also counts how the atoms share the space.", "Our own script averages the atoms' charges, and gives any maximum of the density on a bond between two like atoms of a non-metal or metalloid to those atoms.", "The remaining notes are on the crystal's structure and ground state.", "In our tests on oxides, the gap in r²SCAN with a U missed measured ones by 0.5 eV on average, and was about as often too wide as too narrow.", "r²SCAN+U can choose the wrong magnetic order, or give one to a crystal that really has none.", "With a U, an order of the d orbitals can distort a crystal far more than it really does."], "structure": {"cell": {"a": 5.761, "b": 6.696, "c": 6.713, "alpha": 83.94, "beta": 74.88, "gamma": 74.65}, "sites": [["Co", "1a", 0, 0, 0], ["V", "1a", 0.0046, 0.8864, 0.5236], ["V", "1a", 0.4861, 0.2945, 0.301], ["V", "1a", 0.4972, 0.1735, 0.8275], ["V", "1a", 0.5096, 0.7012, 0.7016], ["V", "1a", 0.9885, 0.4756, 0.1194], ["O", "1a", 0.0149, 0.0087, 0.2964], ["O", "1a", 0.1165, 0.2787, 0.9525], ["O", "1a", 0.187, 0.4415, 0.2877], ["O", "1a", 0.3048, 0.7456, 0.5363], ["O", "1a", 0.3932, 0.8936, 0.875], ["O", "1a", 0.4733, 0.182, 0.5352], ["O", "1a", 0.5223, 0.4655, 0.8118], ["O", "1a", 0.6001, 0.1234, 0.1072], ["O", "1a", 0.6888, 0.4606, 0.2585], ["O", "1a", 0.8085, 0.7161, 0.5571], ["O", "1a", 0.8801, 0.0504, 0.7229], ["O", "1a", 0.9741, 0.7047, 0.0002]], "relaxed_in": "r²SCAN+U (U = 2.3 eV on Co and 1 eV on V)", "starting_structure": "a calculated one from the Alexandria database"}, "values": {"mean_charges_e": {"Co": 1.51, "V": 2.21, "O": -1.05}, "charges_of_unlike_sites_e": {"V1": 2.3, "V2": 2.29, "V3": 1.85, "V4": 2.28, "V5": 2.3, "O1": -0.99, "O2": -1.08, "O3": -1.05, "O4": -1.05, "O5": -1.09, "O6": -1.02, "O7": -1.02, "O8": -1.08, "O9": -1.05, "O10": -1.05, "O11": -1.09, "O12": -0.99}, "mean_basin_volumes_Å3": {"Co": 9.3, "V": 7.8, "O": 15.8}}, "ground_state": {"method": "r²SCAN+U", "program": "our DFT code", "energy_above_hull_meV_per_atom": 43, "magnetic_order": "ferromagnetic"}, "notes_on_the_results": {"notes": ["The remaining notes are on the crystal's structure and ground state.", "The crystal's structure is within 0.1 Å of space group C2.", "The crystal's relaxation began in space group C2 with 18 atoms in the primitive cell, and didn't keep that symmetry."]}, "run_times": {"this_property": ["Our DFT code, r²SCAN+U single point with Bader charges (18 atoms, 216 k-points, spin-polarised): 2.2 min on 16 vCPUs (AMD EPYC)."]}}